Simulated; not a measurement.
{"formula": "Ti2V4Ga3C3", "space_group": "C2/c", "property": "Bader charges", "method": {"name": "r²SCAN, with Bader's analysis of the density", "program": "our DFT code", "known_error": "In our tests on over 100 crystals, our DFT code's and VASP's mean charges of an element differed by 0.01 e in the median, and by about 0.3 e at most, in perchlorates, where our DFT code's match a calculation with all the electrons."}, "notes": ["A Bader charge is not an oxidation state: in a salt it's usually smaller, and in an alloy it also counts how the atoms share the space.", "Our own script averages the atoms' charges, and gives any maximum of the density on a bond between two like atoms of a non-metal or metalloid to those atoms.", "Electrons between the atoms, as in an electride, count as an atom's unless the density has a maximum there."], "values": {"mean_charges_e": {"Ti": 1.5, "V": 1.21, "Ga": -0.75, "C": -1.86}, "mean_basin_volumes_Å3": {"Ti": 9.4, "V": 9.6, "Ga": 18.8, "C": 11.2}}, "structure": {"cell": {"a": 8.862, "b": 5.118, "c": 13.322, "beta": 102.91}, "sites": [["Ti", "8f", 0.0497, 0.0818, 0.9053], ["V", "8f", 0.1109, 0.4126, 0.0828], ["V", "8f", 0.2243, 0.4186, 0.4172], ["Ga", "4e", 0, 0.55, 0.25], ["Ga", "8f", 0.1839, 0.0998, 0.2511], ["C", "4c", 0.25, 0.25, 0], ["C", "8f", 0.0846, 0.2535, 0.5]], "relaxed_in": "r²SCAN", "starting_structure": "a calculated one from the Open Quantum Materials Database"}, "ground_state": {"method": "r²SCAN", "program": "our DFT code", "energy_above_hull_meV_per_atom": 0, "magnetic_order": "none"}, "run_times": {"this_property": ["Our DFT code, r²SCAN single point with Bader charges (24 atoms, 297 k-points): 62 s on 16 vCPUs (AMD EPYC)."]}}